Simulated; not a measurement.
{"formula": "NaTl2PuI6", "space_group": "R3", "property": "magnetic ground state among collinear orders", "method": {"name": "r²SCAN+rVV10", "program": "dft", "known_error": "On compounds of Ce, Yb and the actinides in our tests, it told rightly whether a magnet has a net moment or is an antiferromagnet in 29 of 41, and gave moments to 30 of 43 that have no magnetic order."}, "notes": ["The moments are spins alone, and a site's is that within a sphere whose radius is about 0.4 of its atom's shortest bond.", "The values with spin–orbit coupling rest on a further run, with no atom moved and the spins started along c. All the others leave it out. A small change in an actinide's spin doesn't show that the coupling matters little.", "A partly filled 5f shell has several states in r²SCAN, and a calculation can end in one that is up to 0.1 eV per atom above the lowest, with another gap and another ranking of the magnetic orders.", "The moments on plutonium are the spins alone, without the orbital moment, which opposes the spin and is usually as large or larger. The real moments on plutonium, and their order, may be quite different, or they may vanish. With five 5f electrons plutonium's real moment is about 1 μB at most, and with six it is zero, so a larger spin here doesn't mean a larger real moment.", "r²SCAN puts the filled 5f levels of plutonium too high and the empty ones too low, so the real gap may be much wider than r²SCAN's, as it was by 1.5 to 2 eV in our tests of three dioxides.", "With spin–orbit coupling a gap in r²SCAN+rVV10 is usually too narrow, so it needn't be nearer the real one than the gap without."], "caution": "Some of these results are doubtful; see the notes after them.", "values": {"magnetic_order": "ferromagnetic", "kind_of_order_is_decided_in_this_method": false, "net_moment_μB_per_formula_unit": 5.0, "magnetisation_T": 0.14, "site_moments_μB": {"Pu": 4.92}, "with_spin_orbit": {"sizes_of_spin_moments_μB": {"Pu": 4.75}, "net_spin_moment_μB_per_formula_unit": 4.87}, "without_it_on_the_same_k_points": {"sizes_of_spin_moments_μB": {"Pu": 4.92}, "net_spin_moment_μB_per_formula_unit": 5.0}, "list_of_orders_from_another_structure_or_filling": [{"order": "spins opposed in 2/3 of the Pu–Pu pairs at 8.36 Å and 2/3 at 8.58 Å", "energy_meV_per_magnetic_atom": -35}, {"order": "spins opposed in 2/3 of the Pu–Pu pairs at 8.36 Å and 1/3 at 8.58 Å", "energy_meV_per_magnetic_atom": -30}, {"order": "parallel spins", "energy_meV_per_magnetic_atom": 0}, {"order": "spins opposed in none of the Pu–Pu pairs at 8.36 Å and all at 8.58 Å", "energy_meV_per_magnetic_atom": 0.6}]}, "structure": {"cell": {"a": 8.439, "c": 20.759}, "sites": [["Na", "3a", 0, 0, 0], ["Tl", "3a", 0, 0, 0.2083], ["Tl", "3a", 0, 0, 0.7162], ["Pu", "3a", 0, 0, 0.5045], ["I", "9b", 0.0172, 0.6174, 0.2601], ["I", "9b", 0.065, 0.3313, 0.091]], "relaxed_in": "r²SCAN+rVV10", "starting_structure": "a calculated one from the Alexandria database"}, "ground_state": {"method": "r²SCAN+rVV10", "program": "dft", "energy_above_hull_meV_per_atom": 26}, "notes_on_the_results": {"notes": ["By their coarse meshes of k-points, the list's energies can be several meV off.", "The magnetic order is undecided, since the lowest states are too close to rank with confidence. One of them has opposed spins and no net moment, and the values are for another.", "This is the lowest state found from four collinear starts. The list's distances and energies, per Pu, are from rougher runs with fewer k-points, on the structure to which parallel spins first relaxed. With the two compared states relaxed and with the full k-points, the best other state lies 0.3 meV per Pu higher.", "Parallel spins gain 49 meV per Pu by a distortion that changes the crystal's symmetry, to which an opposed order led, and the comparison allows for that. Much of that gain may come from another filling of the f orbitals, and not from the atoms' moves.", "A distortion to a lower symmetry strains the crystal by up to 0.4%, which is averaged out in the structure that is given.", "The list is from before parallel spins gained 49 meV per Pu, so its differences hold much of that gain, and aren't couplings of the spins."]}}